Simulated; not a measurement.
{"formula": "KSb4F13", "space_group": "I-4", "property": "surface energy and band edges", "of": {"face": "(1 0 0)", "termination": "F, with F at 0.76 Å, Sb at 1.41 Å and F at 2.08 Å beneath it as cut"}, "method": {"name": "r²SCAN on a slab, with HSE06 for the band edges that are marked so", "program": "dft", "known_error": "In our tests on ten faces, ionisation energies were on average 0.4 eV off in HSE06 and 0.8 in r²SCAN, and up to 1.1 and 1.7 too low (MgO), and seven faces' affinities 0.3 and 0.4 eV off on average, and up to 0.9 and 1.2; the surface energy is untested."}, "notes": ["The cut isn't flat, but goes round some atoms.", "The slab is bare and stoichiometric. A learned potential (PET-OMat) chose its cut and starting positions, from which r²SCAN relaxed it, with its middle held. A reconstruction may have been missed.", "The values leave out spin–orbit coupling.", "The remaining notes are on the crystal's structure and ground state.", "The gap of a halide in r²SCAN is typically 25 to 35% too narrow, by our tests."], "values": {"surface_energy_J_per_m2": 0.21, "ionisation_energy_eV": 8.12, "electron_affinity_eV": 2.83, "ionisation_energy_hse06_eV": 8.7, "electron_affinity_hse06_eV": 2.58, "gap_at_face_eV": 5.29, "tensile_surface_stress_averaged_over_directions_N_per_m": 0.0, "outer_atoms_move_out_from_slab_middle_A": {"F": -0.07}}, "structure": {"cell": {"a": 9.551, "c": 6.371}, "sites": [["K", "2a", 0, 0, 0], ["Sb", "8g", 0.0241, 0.2979, 0.497], ["F", "2c", 0, 0.5, 0.25], ["F", "8g", 0.0709, 0.8501, 0.6633], ["F", "8g", 0.0846, 0.3675, 0.9032], ["F", "8g", 0.0959, 0.7701, 0.2713]], "relaxed_in": "r²SCAN", "starting_structure": "a calculated one from the Materials Project", "slab": {"atoms": 90, "thickness_A": 23.9, "surface_cell": {"a": 6.37, "b": 9.55, "gamma": 90.0}}}, "ground_state": {"method": "r²SCAN", "program": "dft", "energy_above_hull_meV_per_atom": 0, "magnetic_order": "none"}, "notes_on_the_results": {"notes": ["The cut breaks 6.6 K–F (2.67 to 2.94 Å) bonds per nm², besides 6.6 Sb–F (2.68 Å) contacts, for the two new faces together.", "Another cut of this face gives 0.24 J/m²."]}, "run_times": {"this_property": ["The learned potential PET-OMat, first guess at the structure, which DFT may not use (18 atoms): 9 s on 4 vCPUs (Intel Xeon).", "The learned potential PET-OMat, screening and relaxations of candidate slabs, 4 runs (at most 128 atoms): from 2.9 min (1 face) to 10 min (14 faces) on 16 vCPUs, summing to 21 min.", "r²SCAN single point, 21 runs: from 10 s (36 atoms, 24 k-points) to 22 min (180 atoms, 20 k-points, cell with vacuum) on 16 vCPUs, summing to 41 min.", "r²SCAN single point, 4 runs: from 28 s (18 atoms, 42 k-points) to 78 s (72 atoms, 2 k-points, cell with vacuum) on 4 vCPUs (Intel Xeon), summing to 3.1 min.", "r²SCAN relaxation in a fixed cell, 8 runs (6 k-points, cell with vacuum): from 30 s (54 atoms, 8 steps) to 3.8 min (108 atoms, 7 steps) on 16 vCPUs, summing to 11 min.", "r²SCAN single point with band energies, 4 runs (cell with vacuum): from 2.1 min (90 atoms, 12 k-points, bands at 14 k-points) to 5.0 min (108 atoms, 8 k-points, bands at 14 k-points) on 16 vCPUs (Intel Xeon), summing to 15 min.", "r²SCAN single point with band energies, 2 runs (18 atoms, bands at 1 k-point): 12 s (3×3×3 k-mesh) and 15 s (45 k-points) on 4 vCPUs (Intel Xeon).", "HSE06 single point with band energies (18 atoms, 3×3×3 k-mesh, bands at 2 k-points): 32 s on 16 vCPUs (AMD EPYC).", "HSE06 single point, 4 runs (cell with vacuum): from 42 s (54 atoms, 4 k-points) to 98 s (72 atoms, 2 k-points) on 16 vCPUs, summing to 4.6 min.", "Together these used 25 vCPU-hours.", "These runs were for 8 cuts of its faces together."]}}